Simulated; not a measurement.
{"formula": "Ti3CO", "space_group": "C2/c", "property": "electric field gradients and quadrupole couplings", "method": {"name": "r²SCAN", "program": "dft", "known_error": "In our tests on 74 crystals, 83 quadrupole couplings of various elements lay typically 10% from the measured ones, and within 25% four times in five, though small ones can be far off."}, "notes": ["The gradients are for atoms at rest. Vzz is the tensor's principal value of largest size. A coupling is the size of eQVzz/h, for the isotope's tabulated quadrupole moment Q (Stone, IAEA, INDC(NDS)-0833, 2021). A site's number counts its element's sites in the structure's order."], "caution": "Some of these results are doubtful; see the notes after them.", "structure": {"cell": {"a": 9.962, "b": 9.037, "c": 5.234, "beta": 97.92}, "sites": [["Ti", "8f", 0.1223, 0.2462, 0.1044], ["Ti", "8f", 0.1267, 0.421, 0.6485], ["Ti", "8f", 0.137, 0.0803, 0.6245], ["C", "8f", 0.2475, 0.4149, 0.009], ["O", "4e", 0, 0.0764, 0.25], ["O", "4e", 0, 0.7538, 0.25]], "relaxed_in": "r²SCAN", "starting_structure": "a calculated one from the Alexandria database"}, "values": {"sites": {"Ti1": {"Vzz_1e21_V_per_m2": 3.16, "asymmetry": 0.5, "Vzz_axis": "towards a neighbouring O", "isotope": "49Ti", "quadrupole_coupling_size_MHz": 18.9, "highest_NQR_line_MHz": 3.94}, "Ti2": {"Vzz_1e21_V_per_m2": 4.81, "asymmetry": 0.23, "Vzz_axis": "at 86° to its shortest bond (to C)", "isotope": "49Ti", "quadrupole_coupling_size_MHz": 28.7, "highest_NQR_line_MHz": 6.13}, "Ti3": {"Vzz_1e21_V_per_m2": 3.62, "asymmetry": 0.58, "Vzz_axis": "towards a neighbouring O", "isotope": "49Ti", "quadrupole_coupling_size_MHz": 21.6, "highest_NQR_line_MHz": 4.47}, "C": {"Vzz_1e21_V_per_m2": -0.24, "asymmetry": 0.24}, "O1": {"Vzz_1e21_V_per_m2": -0.85, "asymmetry": 0.1, "isotope": "17O", "quadrupole_coupling_size_MHz": 0.525, "highest_NQR_line_MHz": 0.157}, "O2": {"Vzz_1e21_V_per_m2": 0.56, "asymmetry": 0.54, "isotope": "17O", "quadrupole_coupling_size_MHz": 0.345, "highest_NQR_line_MHz": 0.098}}}, "ground_state": {"method": "r²SCAN", "program": "dft", "energy_above_hull_meV_per_atom": 70, "magnetic_order": "none"}, "notes_on_the_results": {"notes": ["At C, O1 and O2, a coarser mesh of k-points may change the gradient by up to a quarter, or by 0.04 × 10²¹ V/m² where it is small."]}, "run_times": {"this_property": ["r²SCAN single point with electric field gradients, 2 runs (20 atoms): 18 s (405 k-points) and 32 s (864 k-points) on 16 vCPUs (AMD EPYC)."]}}